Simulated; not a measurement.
{"formula": "Ba2Ag2SbAs", "space_group": "P-6m2", "property": "effective masses", "method": {"name": "r²SCAN+rVV10 without spin–orbit coupling or phonons, as the bare bands' conductivity masses, averaged over each edge's carriers at 300 K", "program": "The DFT code and BoltzTraP2 26.3.1"}, "notes": ["A carrier's mass is the harmonic mean over directions.", "The distance to the next band is the least at one k-point, among the states within 0.1 eV of the edge.", "Spin–orbit coupling on its heavy atoms can change the masses markedly.", "Spin–orbit coupling splits a degenerate valence top, and can make the holes' density-of-states mass lighter.", "The remaining notes are on the crystal's structure and ground state.", "With spin–orbit coupling a gap in r²SCAN+rVV10 is usually too narrow, so it needn't be nearer the real one than the gap without."], "caution": "Some of these results are doubtful; see the notes after them.", "structure": {"cell": {"a": 4.734, "c": 9.046}, "sites": [["Ba", "2g", 0, 0, 0.2408], ["Ag", "1c", "1/3", "2/3", 0], ["Ag", "1f", "2/3", "1/3", 0.5], ["Sb", "1d", "1/3", "2/3", 0.5], ["As", "1e", "2/3", "1/3", 0]], "relaxed_in": "r²SCAN+rVV10", "starting_structure": "a calculated one from the Open Quantum Materials Database"}, "values": {"electron_mass_mₑ": 0.093, "electron_masses_by_direction_mₑ": {"in the ab plane": 0.066, "along c": 0.43}, "electron_density_of_states_mass_mₑ": 0.098, "effective_density_of_conduction_states_at_300_K_per_cm3": 7.7e+17, "conduction_bottom_at": "Γ", "distance_to_the_next_conduction_band_eV": 0.64, "hole_mass_mₑ": 0.18, "hole_masses_by_direction_mₑ": {"in the ab plane": 0.13, "along c": 0.86}, "hole_density_of_states_mass_mₑ": 0.36, "effective_density_of_valence_states_at_300_K_per_cm3": 5.3e+18, "valence_top_at": "Γ", "distance_to_the_next_valence_band_eV": 0.0}, "ground_state": {"method": "r²SCAN+rVV10", "program": "dft", "energy_above_hull_meV_per_atom": 14, "magnetic_order": "none"}, "notes_on_the_results": {"notes": ["Two bands meet at the valence top, to within 5 meV.", "Spin–orbit coupling may invert these bands, which would make these masses false.", "The gap of these bands, 0.14 eV, is well under HSE06's with spin–orbit coupling, 0.30, so a light band's mass is probably too light.", "The remaining notes are on the crystal's structure and ground state.", "In r²SCAN+rVV10, a gap as narrow as this crystal's is often half the real one, or less."], "on_the_method": {"known_error": "These bands' gap is far from HSE06's, which our tests don't cover, and a light band's mass can then be off by a factor of two or more."}}, "run_times": {"this_property": ["r²SCAN+rVV10 single point with band energies, 4 runs (6 atoms, 196 k-points): from 17 s (bands at 36 k-points) to 25 s (bands at 97 k-points) on 4 vCPUs (AMD EPYC), summing to 84 s.", "r²SCAN+rVV10 single point with band energies, 2 runs (6 atoms, 196 k-points, bands at 320 k-points): 11 to 14 s each on 16 vCPUs (AMD EPYC).", "BoltzTraP2, band interpolation and Boltzmann transport (6 atoms, 4 bands, 297 irreducible k-points): 23 s on 4 vCPUs (AMD EPYC).", "Together these used 14 vCPU-minutes."]}}